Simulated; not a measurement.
{"formula": "MnS", "space_group": "Fm-3m", "property": "each d shell's own U and V, and the gap and moments with them", "method": {"name": "linear response for U and V, starting from the crystal as relaxed in r²SCAN", "program": "dft", "settings": {"element": "Mn"}, "run_in": "PBEsol+U+V", "as_run": ["The DFT code calculated U and V by linear response in PBEsol, in the ground state's magnetic order and with no atom moved, and repeated that until they were self-consistent."], "by_quantity": ["band gap, spin moment of Mn: PBEsol with its own U and V"], "in_general": "U, the repulsion within a d shell, and V, that with the ligands' p shells, come from their occupations' response to shifted levels, self-consistently in PBEsol, on the ground state's structure and magnetic order. A U belongs to its functional and orbitals, here the 2+ ions'. Gaps missed measured ones by 0.7 eV on average. A 3d oxide's valence top can be falsely O p, as in LiCoO₂. The DFT code calculates the states, their responses and each U and V. Our own scripts take means, gaps and orbitals' shares from its outputs, and the middle of any V that it gives only as a range.", "caveats": ["U and V are calculated, but the orbitals on which they act were chosen here partly for giving gaps nearer to some measured ones, perhaps including this crystal's."]}, "notes": ["The DFT code calculated U and V by linear response in PBEsol, in the ground state's magnetic order and with no atom moved, and repeated that until they were self-consistent."], "structure": {"cell": {"a": 5.169}, "sites": [["Mn", "4a", 0, 0, 0], ["S", "4b", 0.5, 0.5, 0.5]], "relaxed_in": "r²SCAN", "starting_structure": "a measured one from the Crystallography Open Database"}, "values": {"mean_U_by_linear_response_in_eV": 5.86, "mean_V_to_the_ligands_by_linear_response_in_eV": 0.31, "band_gap_by_PBEsol+U+V_in_eV": 2.26, "largest_moment_of_an_atom_by_PBEsol+U+V_in_μB": 4.45, "d_share_of_the_valence-band_top_by_PBEsol+U+V_in_%": 11}, "notes_on_the_results": {"notes": ["U: Mn 5.86 eV. V: Mn–S 0.31 eV at 2.58 Å.", "Raising the d levels of one Mn atom drives electrons out of its shell at 0.0680 per eV with the potential held, and at 0.0489 once the other electrons have responded. U is roughly the difference of those two rates' reciprocals.", "Occupations of the natural d orbitals, out of 1: Mn, 5.20 electrons, majority 0.99 × 5 and minority 0.09 × 2, 0.02 × 3.", "Band gap: U and V give 2.26 eV, the same U alone gives 2.26 eV, and plain PBEsol gives 0.69 eV.", "Moments within atomic spheres, with U and V, with the same U alone and with neither, in turn: Mn 4.45, 4.46 and 4.10 μB.", "Within 0.3 eV of the k-mesh's band edges, the valence band is 88% S p and 11% Mn d, and the conduction band almost wholly of other orbitals than Mn d and S p. Here d is counted on the 2+ ions' orbitals, and the other orbitals are all the rest, such as s bands and the other cations' empty shells."]}, "run_times": {"this_calculation": ["PBEsol+U+V self-consistent Hubbard parameters by DFPT with ground states and bands (4 atoms, 32 k-points, 16-point q-mesh, spin-polarised): 53 s on 4 vCPUs (AMD EPYC)."]}}